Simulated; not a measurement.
{"formula": "Cr2FeIr3", "space_group": "Cmmm", "property": "magnetic ground state among collinear orders", "method": {"name": "r²SCAN", "program": "dft", "known_error": "On metals of V to Ni other than oxides and halides in our tests, it told rightly whether a magnet has a net moment or is an antiferromagnet in 82 of 96, made strong magnets' net moments 14% too large on average, and gave moments to 13 of 22 that have no magnetic order. Its competing phases and elements may have used any of our builds. Put on one zero, their energies agreed within 0.13 meV per atom in nine of ten, but about one magnetic run in fifty ended in another state."}, "notes": ["The moments are spins alone, and a site's is that within a sphere whose radius is about 0.4 of its atom's shortest bond.", "A label such as Ir1 counts that element's sites, in the structure's order.", "The values with spin–orbit coupling rest on a further run, with no atom moved and the spins started along c. All the others leave it out.", "Plain r²SCAN's moments in the antiferromagnetic metals that we tested were about right where the measured ones are large, but 1 to 2 μB too high where those are about 2 μB or less. Plain r²SCAN also gives moments, small or large, to many metals that have no magnetic order.", "r²SCAN's large moments on Cr made several metals' volumes over 5% too large in our tests."], "caution": "Some of these results are doubtful; see the notes after them.", "structure": {"cell": {"a": 3.833, "b": 11.495, "c": 3.653}, "sites": [["Cr", "4i", 0, 0.3329, 0], ["Fe", "2a", 0, 0, 0], ["Ir", "2c", 0.5, 0, 0.5], ["Ir", "4j", 0, 0.1645, 0.5]], "relaxed_in": "r²SCAN", "starting_structure": "a calculated one from the Alexandria database"}, "values": {"magnetic_order": "antiferromagnetic", "kind_of_order_is_decided_in_this_method": true, "net_moment_μB_per_formula_unit": 0.0, "site_moments_μB": {"Cr": [2.61, -2.61], "Fe": [3.0, -3.0], "Ir1": [0.17, -0.17], "Ir2": [0.11, -0.11]}, "with_spin_orbit": {"sizes_of_spin_moments_μB": {"Cr": 2.6, "Fe": 2.98, "Ir": 0.12}}, "without_it_on_the_same_k_points": {"sizes_of_spin_moments_μB": {"Cr": 2.62, "Fe": 3.0, "Ir": 0.13}}, "list_of_orders": [{"order": "the ground state's order (spins opposed in all of the Cr–Cr pairs at 2.70 Å, all of the Cr–Fe pairs at 2.71 Å and none of the Cr–Cr pairs at 3.61 Å)", "energy_meV_per_magnetic_atom": -390}, {"order": "Cr opposed to Fe (spins opposed in none of the Cr–Cr pairs at 2.70 Å, all of the Cr–Fe pairs at 2.71 Å and none of the Cr–Cr pairs at 3.61 Å)", "energy_meV_per_magnetic_atom": -319}, {"order": "spins opposed in all of the Cr–Cr pairs at 2.70 Å, half of the Cr–Fe pairs at 2.71 Å and none of the Cr–Cr pairs at 3.61 Å", "energy_meV_per_magnetic_atom": -273}, {"order": "parallel spins (2.1 μB on Cr and 2.4 μB on Fe)", "energy_meV_per_magnetic_atom": 0}]}, "ground_state": {"method": "r²SCAN", "program": "dft", "energy_above_hull_meV_per_atom": 0}, "notes_on_the_results": {"notes": ["By their coarse meshes of k-points, the list's energies can be several meV off.", "Spins are opposed in all of the Cr–Cr pairs at 2.70 Å and in all of the Cr–Fe pairs at 2.71 Å. The spins form alternating (100) layers, 1.9 Å apart.", "This is the lowest state found from 20 collinear starts. The list's distances and energies, per Cr or Fe atom, are from rougher runs with fewer k-points, on the structure relaxed from parallel spins. With the two compared states relaxed and with the full k-points, this state lies 400 meV per Cr or Fe atom below parallel spins. The list leaves out further states, from −244 up."]}}